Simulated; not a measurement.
{"formula": "AgBiCuO4", "space_group": "Imma", "property": "relaxed structure and formation energy", "method": {"name": "r²SCAN", "program": "dft", "known_error": "On oxides and halides in our tests, it missed measured formation enthalpies by 0.07 eV per atom and volumes by 1% on average. Its competing phases and elements may have used any of our builds. Put on one zero, their energies agreed within 0.13 meV per atom in nine of ten, but about one magnetic run in fifty ended in another state."}, "notes": ["A learned potential took the relaxation's first steps, and DFT finished it. No distortion of lower symmetry was looked for, except any that an order of spins or orbitals brings, so the crystal may be unstable against one.", "The values with spin–orbit coupling rest on a further run, with no atom moved and the spins started along c. All the others leave it out. In our tests on four compounds of Pb, formation energies lay 0.12 eV per atom below measured enthalpies on average without the coupling, and 0.03 below with it.", "The hull is built from a list of measured and predicted phases of these elements, in the same method. Most of those were relaxed by a learned potential and then loosely by DFT, which in a few left the potential's cell as it was.", "In our tests the cohesive energies of 22 transition metals missed by 0.4 eV per atom on average, and a compound carries its elements' errors in proportion.", "Without spin–orbit coupling, which lowers free atoms of Tl, Pb, Bi and Po, the cohesive energy is too high.", "A label such as O1 counts that element's sites, in the structure's order.", "The formation energy is relative to fcc Ag, rhombohedral Bi, fcc Cu and O₂ molecules.", "Our list of phases has no other structure of this formula, so none was compared.", "r²SCAN binds monovalent Cu in oxides too weakly against divalent Cu and the metal, by about 0.1 eV for each Cu atom in our test against measurement. So it makes Cu₂O unstable against CuO and Cu, though the real one is stable.", "Without a U, r²SCAN can turn an insulating oxide or halide with moments into a metal.", "r²SCAN can give a metal moments that are too large, or that the real one lacks, and can choose the wrong order."], "caution": "Some of these results are doubtful; see the notes after them.", "values": {"formation_energy_eV_per_atom": -0.67, "energy_above_hull_meV_per_atom": 94, "cohesive_energy_eV_per_atom": 3.59, "band_gap_eV": 0.0, "states_at_fermi_level_per_eV_per_atom": null, "unenhanced_sommerfeld_coefficient_mJ_per_K2_per_mol_of_atoms": null, "density_g_per_cm3": 7.72, "volume_Å3_per_atom": 13.66, "magnetic_order": "ferromagnetic", "kind_of_order_is_decided_in_this_method": false, "net_moment_μB_per_formula_unit": 0.99, "formation_energy_with_spin_orbit_eV_per_atom": -0.604, "band_gap_with_spin_orbit_eV": 0.0, "states_at_fermi_level_with_spin_orbit_per_eV_per_atom": null, "dimensions_of_bonding": 3, "is_polar": false, "nearest_neighbours_Å": {"Cu–O": 1.97, "Bi–O": 2.15, "Ag–O": 2.26}, "neighbours": {"Ag": "4 O (2 at 2.26 and 2 at 2.29 Å) and 2 Ag at 3.17 Å [AgO₄, with angles of 81, 111 and 123°]", "Bi": "6 O (4 at 2.15 and 2 at 2.16 Å) [BiO₆ octahedron, angles 80 to 100°]", "Cu": "6 O (4 at 1.97 and 2 at 2.67 Å) [CuO₄ square, angles 82 to 98°]", "O1": "2 Cu at 1.97 Å, 1 Bi at 2.16 Å and 1 Ag at 2.26 Å", "O2": "2 Bi at 2.15 Å, 1 Ag at 2.29 Å and 1 Cu at 2.67 Å"}, "shortest_distances_of_other_pairs_Å": {"Cu–Cu": 2.88, "Bi–Bi": 3.27, "Bi–Cu": 3.35, "Ag–Bi": 3.61, "Ag–Cu": 3.64}, "lowest_mixture_of_other_formulas": [{"formula": "AgCuO2", "space_group": "P6_3/mmc", "share_of_atoms": 0.571, "formation_energy_eV_per_atom": -0.511}, {"formula": "BiO2", "space_group": "C2/c", "share_of_atoms": 0.429, "formation_energy_eV_per_atom": -1.1, "structure_is_from": "the Materials Project"}], "energy_above_that_mixture_meV_per_atom": 94}, "structure": {"cell": {"a": 5.751, "b": 6.546, "c": 10.162}, "sites": [["Ag", "4e", 0, 0.25, 0.6838], ["Bi", "4a", 0, 0, 0], ["Cu", "4c", 0.25, 0.25, 0.25], ["O", "8h", 0, 0.0529, 0.2098], ["O", "8i", 0.2406, 0.25, 0.9878]], "relaxed_in": "r²SCAN", "before_relaxation": {"source": "a calculated one from the Alexandria database", "space_group": "Imma", "cell": {"a": 5.851, "b": 6.667, "c": 10.311}, "sites": [["Ag", "4e", 0, 0.25, 0.6844], ["Bi", "4a", 0, 0, 0], ["Cu", "4c", 0.25, 0.25, 0.25], ["O", "8h", 0, 0.0592, 0.2157], ["O", "8i", 0.2421, 0.25, 0.9833]]}}, "notes_on_the_results": {"notes": ["Another state ties with parallel spins, which are shown by convention.", "Through its 4 O, Ag shares corners with 6 Bi and 6 Cu. Through its 6 O, Bi shares edges with 2 Bi and 4 Cu, and corners with 6 Ag. Through its 6 O, Cu shares edges with 4 Bi and 2 Cu, and corners with 6 Ag.", "The AgCuO₂ in the mixture lies 28 meV per atom below a measured form, which is in space group C2/m (COD 1509290).", "The magnetic order is undecided, since the lowest states are too close to rank with confidence.", "It has no gap, as the valence and conduction bands overlap, by at least 0.15 eV.", "With spin–orbit coupling it has no gap, as the valence and conduction bands, of both spins together, overlap by at least 0.15 eV. Without it there is none, as they overlap by at least 0.15 eV. The two overlaps come from different k-points, so a change in them needn't all be the coupling's.", "No value is given for the states at the Fermi level or the Sommerfeld coefficient, since the states vary too steeply with energy there for an average to describe them."]}, "run_times": {"relaxation_and_ground_state": ["The learned potential PET-MAD, first guess at the structure, which DFT may not use (14 atoms): 10 s on 4 vCPUs (AMD EPYC).", "r²SCAN single point, 5 runs (14 atoms): from 11 s (144 k-points, light settings) to 20 s (144 k-points, spin-polarised, light settings) on 4 vCPUs (AMD EPYC), summing to 76 s.", "r²SCAN single point, 15 runs (spin-polarised): from 10 s (14 atoms, 6×6×6 k-mesh, light settings) to 99 s (28 atoms, 288 k-points) on 16 vCPUs (AMD EPYC), summing to 6.3 min.", "r²SCAN relaxation, 2 runs (spin-polarised): 29 s (14 atoms, 240 k-points, 6 steps) and 3.1 min (28 atoms, 288 k-points, 5 steps) on 16 vCPUs (AMD EPYC).", "r²SCAN single point with band energies, 5 runs (14 atoms, 576 k-points, spin-polarised): from 20 s (bands at 20 k-points) to 49 s (bands at 315 k-points) on 16 vCPUs (AMD EPYC), summing to 2.8 min.", "r²SCAN single point with density of states (14 atoms, 5×5×5 k-mesh, 10×10×10 k-mesh for the density of states, spin-polarised): 13 s on 16 vCPUs (AMD EPYC).", "r²SCAN+SOC single point with density of states (14 atoms, 5×5×5 k-mesh, 10×10×10 k-mesh for the density of states): 62 s on 16 vCPUs (AMD EPYC).", "r²SCAN+SOC single point with band energies (14 atoms, 5×5×5 k-mesh, bands at 19 k-points): 29 s on 16 vCPUs (AMD EPYC).", "Together these used 3.9 vCPU-hours."]}}